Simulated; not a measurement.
{"formula": "Sr2BiGaO6", "space_group": "P2_1/c", "property": "effective masses", "method": {"name": "r²SCAN without spin–orbit coupling or phonons, as the bare bands' conductivity masses, averaged over each edge's carriers at 300 K", "program": "The DFT code and BoltzTraP2 26.3.1", "known_error": "In our tests against HSE06 with spin–orbit coupling, r²SCAN's mean masses were 8% off for the electrons of 12 semiconductors and 13% off for the holes of nine, which were mostly too light."}, "notes": ["A carrier's mass is the harmonic mean over directions.", "The distance to the next band is the least at one k-point, among the states within 0.1 eV of the edge.", "Spin–orbit coupling on its heavy atoms can change the masses markedly.", "Coordinates of k are in the reciprocal axes of the conventional cell.", "The remaining notes are on the crystal's structure and ground state.", "The gap in r²SCAN is typically 20 to 30% too narrow, by our tests."], "structure": {"cell": {"a": 5.698, "b": 5.69, "c": 9.844, "beta": 125.22}, "sites": [["Sr", "4e", 0.2564, 0.0274, 0.751], ["Bi", "2a", 0, 0, 0], ["Ga", "2d", 0.5, 0, 0.5], ["O", "4e", 0.1913, 0.0117, 0.2568], ["O", "4e", 0.2587, 0.7118, 0.0343], ["O", "4e", 0.3237, 0.2245, 0.0347]], "relaxed_in": "r²SCAN", "starting_structure": "a calculated one from the Alexandria database"}, "values": {"electron_mass_mₑ": 0.59, "electron_masses_by_direction_mₑ": {"along b": 0.48, "normal to the ab plane": 0.61, "along a": 0.72}, "electron_density_of_states_mass_mₑ": 0.59, "effective_density_of_conduction_states_at_300_K_per_cm3": 1.1e+19, "conduction_bottom_at": "Γ", "distance_to_the_next_conduction_band_eV": 1.96, "hole_mass_mₑ": 2.1, "hole_masses_by_direction_mₑ": {"at 14° from [10−1]": 1.9, "at 21° from [101]": 2.0, "along b": 2.3}, "hole_density_of_states_mass_mₑ": 3.8, "effective_density_of_valence_states_at_300_K_per_cm3": 1.8e+20, "valence_top_at": "zone-boundary point k = (0.5, 0.5, −0.5)", "distance_to_the_next_valence_band_eV": 0.0}, "ground_state": {"method": "r²SCAN", "program": "dft", "energy_above_hull_meV_per_atom": 16, "magnetic_order": "none"}, "notes_on_the_results": {"notes": ["Two bands meet at the valence top, to within 5 meV."]}, "run_times": {"this_property": ["r²SCAN single point with band energies, 5 runs (20 atoms, 36 k-points): from 10 s (bands at 63 k-points) to 22 s (bands at 320 k-points) on 16 vCPUs (AMD EPYC), summing to 84 s.", "r²SCAN single point with band energies (20 atoms, 36 k-points, bands at 5 k-points): 12 s on 4 vCPUs (AMD EPYC).", "BoltzTraP2, band interpolation and Boltzmann transport (20 atoms, 9 bands, 579 irreducible k-points): 25 s on 4 vCPUs (AMD EPYC).", "Together these used 25 vCPU-minutes."]}}